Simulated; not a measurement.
{"formula": "V0.5Ta0.5B2", "space_group": "P6/mmm", "property": "random alloy", "of": {"alloy": "V1-xTaxB2", "x": 0.5}, "method": {"name": "r²SCAN on a special quasirandom cell of 60 atoms, at 0 K and without the entropy of mixing", "program": "The DFT code, and icet 4.0 for the arrangement", "known_error": "We have no test on such alloys, and in our tests on eight alloys of two metals, the mixing energy missed the measured or fitted one by 17 meV per atom on average, and by 48 in Cu–Au."}, "notes": ["Neither end member was found to have moments, and the cell was calculated without spin.", "The distances are means over each shared site's 12 nearest atoms.", "The formation energy is relative to bcc Ta, bcc V and α-rhombohedral B."], "structure": {"cell": {"a": 3.044, "c": 3.179}, "sites": [[{"V": 0.5, "Ta": 0.5}, "1a", 0, 0, 0], ["B", "2d", "1/3", "2/3", 0.5]], "relaxed_in": "r²SCAN", "starting_structure": "one between the relaxed VB2 and TaB2, both begun in the structure of VB2, which is a measured one from the Crystallography Open Database"}, "values": {"mixing_energy_meV_per_atom": 13.0, "interaction_parameter_eV_per_shared_site": 0.156, "formation_energy_eV_per_atom": -0.714, "density_g_per_cm3": 8.95, "volume_Å3_per_atom": 8.5, "volume_above_vegards_law_percent": 1.0, "mean_nearest_neighbour_distances_Å": {"V–B": 2.35, "Ta–B": 2.39}}, "ground_state": {"method": "r²SCAN", "program": "dft", "energy_above_hull_meV_per_atom": 49}, "notes_on_the_results": {"notes": ["Among measured and predicted phases the hull is of Ta5B12 (R-3m), V2B3 (Cmcm) and VB2 (P6/mmm), and lies 36 meV per atom below the end members in this structure, from which the mixing energy is taken.", "The mixing energy takes the end members on the cell's own k-points, and would be 12.7 meV per atom with them on their usual meshes. In our tests on small cells of metals, the k-points left errors of up to 4 meV per atom in the mixing energy.", "The structure is the supercell's average, in VB2's symmetry, and the atoms lie up to 0.09 Å from its sites. A learned potential took the relaxation's first steps, and DFT finished it.", "Another structure of this formula, one from the Materials Project in space group P6/mmm, lies 13 meV per atom below the crystal. That structure has a formation energy of −0.727 eV per atom and 8.4 Å³ per atom, and is listed with 6 atoms in its primitive cell. On its own mesh of k-points, that structure's gap is zero in r²SCAN."]}, "run_times": {"this_property": ["r²SCAN single point, 9 runs: from 3 s (3 atoms, 8×8×8 k-mesh, spin-polarised) to 17 s (3 atoms, 3,600 k-points) on 4 vCPUs, summing to 50 s.", "r²SCAN relaxation, 2 runs (3 atoms): 6 s (1,764 k-points, 6 steps) and 13 s (22×22×22 k-mesh, 5 steps) on 4 vCPUs (Intel Xeon).", "r²SCAN single point with band energies (3 atoms, 13×13×13 k-mesh, bands at 632 k-points): 5 s on 4 vCPUs (AMD EPYC).", "The learned potential PET-MAD, first guess at the structure, which DFT may not use (3 atoms): 15 s on 4 vCPUs (Intel Xeon).", "r²SCAN single point, 5 runs (3 atoms): from 4 s (448 k-points, spin-polarised) to 31 s (3,600 k-points) on 4 vCPUs (AMD EPYC), summing to 49 s.", "r²SCAN single point (60 atoms, 180 k-points): 2.2 min on 16 vCPUs (AMD EPYC).", "r²SCAN relaxation, 2 runs (3 atoms): 6 s (1,584 k-points, 5 steps) and 14 s (8,820 k-points, 6 steps) on 4 vCPUs (AMD EPYC).", "r²SCAN relaxation (60 atoms, 100 k-points, 5 steps): 1.8 min on 16 vCPUs (AMD EPYC).", "r²SCAN single point with band energies (3 atoms, 2,028 k-points, bands at 540 k-points): 6 s on 4 vCPUs (AMD EPYC).", "The learned potential PET-MAD, relaxations of the shaken end members, with the choice of their supercell (60 atoms): 27 s on 4 vCPUs (Intel Xeon).", "icet and the learned potential PET-MAD, search for a special quasirandom structure, and its relaxation to start DFT from (60 atoms): 30 s on 4 vCPUs (Intel Xeon).", "Together these used 79 vCPU-minutes.", "Its runs, timed or not, include those on its pure end members."]}}